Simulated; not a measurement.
{"formula": "C8H24FeN2Se10Sn4", "space_group": "I-4", "property": "refractive index and optical absorption", "method": {"name": "r²SCAN+rVV10 by independent particles, moved to HSE06's gap, without excitons, local fields, phonons or spin–orbit coupling", "program": "dft", "known_error": "We have no test on magnets, and in our tests on 54 other crystals with direct gaps over 1.2 eV, it missed the refractive index measured below the gap by 3% on average."}, "notes": ["HSE06 can open a false gap in a magnetic chalcogenide, pnictide or intermetallic compound of V, Cr, Fe, Co or Ni that is really a metal, or make a real gap far too wide: in one of our tests three times the measured one.", "The onsets share the error of HSE06's gap. In our tests on 44 magnetic insulators of 3d metals, HSE06 missed the measured gap, mostly an edge of absorption, by 0.7 eV on average, and was usually too wide.", "The remaining notes are on the crystal's structure and ground state.", "Without a U, the gap in r²SCAN+rVV10 of a compound with moments on an open d shell can be several times too narrow.", "r²SCAN+rVV10 can choose the wrong magnetic order, or give one to a crystal that really has none."], "caution": "Some of these results are doubtful; see the notes after them.", "structure": {"cell": {"a": 9.816, "c": 15.344}, "sites": [["N", "2a", 0, 0, 0], ["N", "2c", 0, 0.5, 0.25], ["H", "8g", 0.0226, 0.15, 0.0963], ["H", "8g", 0.0556, 0.3624, 0.1519], ["H", "8g", 0.0528, 0.7066, 0.2354], ["H", "8g", 0.0649, 0.1384, 0.9029], ["H", "8g", 0.0943, 0.378, 0.3454], ["H", "8g", 0.1021, 0.8118, 0.0143], ["Fe", "2b", 0, 0, 0.5], ["Sn", "8g", 0.0793, 0.3097, 0.6563], ["C", "8g", 0.0325, 0.6194, 0.1934], ["C", "8g", 0.0593, 0.8906, 0.0562], ["Se", "4f", 0, 0.5, 0.5539], ["Se", "8g", 0.1153, 0.7811, 0.7489], ["Se", "8g", 0.118, 0.8165, 0.4266]], "relaxed_in": "r²SCAN+rVV10", "starting_structure": "a calculated one from the Materials Project"}, "values": {"refractive_index_at_long_wavelengths": 2.16, "electronic_permittivity": 4.66, "refractive_index_at_589_nm": 2.5, "refractive_index_at_589_nm_by_polarisation": {"across c": 2.54, "along c": 2.43}, "birefringence_at_long_wavelengths": 0.035, "birefringence_at_589_nm": 0.102, "abbe_number": null, "onset_of_direct_absorption_at_1_per_μm_eV": 2.06, "onset_above_band_gap_eV": 0.02, "onset_of_direct_absorption_at_10_per_μm_eV": 2.27, "direct_absorption_at_589_nm_per_μm": 2.2, "efficiency_of_an_ideal_solar_cell_0.5_μm_thick_by_direct_absorption_percent": 20.9}, "ground_state": {"method": "r²SCAN+rVV10", "program": "dft", "energy_above_hull_meV_per_atom": 79, "magnetic_order": "ferromagnetic", "kind_of_order_is_decided_in_this_method": false}, "notes_on_the_results": {"notes": ["Every transition is moved up by 1.29 eV, which makes the least direct gap 2.03 eV, as in HSE06. That is also its band gap.", "The transition across r²SCAN+rVV10's least direct gap, at Γ, is weak: its Kane energy 2|p|²/m is 0.26 eV, as a mean over polarisations (0.00 across c and 0.79 along c). The first transition at that point whose mean Kane energy is 1 eV or more lies 1.07 eV higher.", "Some polarisation reaches 1 per μm at 2.03 eV, and at 2.11 eV all of them do, a spread of 0.08 eV. By axis, it is first reached at 2.11 eV across c and 2.03 eV along c.", "Up to 9 eV, the mean ε₂, smoothed by 0.1 eV, has peaks of 1.5 at 2.3 eV, 3.3 at 4.4 eV, 5.7 at 5.7 eV and 6.3 at 7.4 eV.", "Light of 589 nm lies above the direct gap, so the index there is the real part of a complex one, which we haven't tested and which can change fast with the wavelength. The mean index doesn't rise from 656 nm to 486, where it is 2.34 and 2.23, so it has no Abbe number.", "Sunlight (AM1.5G) offers 13.8 mA/cm² above the band gap of 2.03 eV, of which a film 500 nm thick on a mirror, with no reflection at its front, absorbs 13.1. With only the radiative loss of a perfect absorber with that gap, a film's efficiency would be 20.9%. That is as uncertain as the absorption near the edge.", "The shift exceeds the gap that it corrects, so the strength of the absorption near the edge is uncertain. Where that absorption is strong, the index is uncertain too, even at long wavelengths. In a magnet one shift for all transitions is crude, and those within an ion's own shell, which colour many such crystals, are missing.", "The remaining notes are on the crystal's structure and ground state.", "The magnetic order is undecided, since the lowest states are too close to rank with confidence. The spins lie 9.8 Å or more apart and hardly couple, so they would be paramagnetic at all but the lowest temperatures."]}, "run_times": {"this_property": ["HSE06 single point with band energies (49 atoms, 16 k-points, bands at 2 k-points, spin-polarised): 2.0 min on 32 vCPUs (Intel Xeon).", "r²SCAN+rVV10 single point with independent-particle optics (49 atoms, 4×4×4 k-mesh, 310 bands, k·p interpolation between the k-points, spin-polarised): 1.8 min on 16 vCPUs (AMD EPYC).", "r²SCAN+rVV10 single point with independent-particle optics (49 atoms, 4×4×4 k-mesh, 1 k-point for the optics, 69 empty bands, spin-polarised): 2.0 min on 16 vCPUs (AMD EPYC).", "Together these used 2.1 vCPU-hours."]}}